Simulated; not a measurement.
{"material": "Ni₂In₃ on Ga₂AsSb(001)", "family": "metallic compounds on III–V and II–VI semiconductors", "design": {"semiconductor": "Ga2AsSb", "face": "(001)", "contact": "Ni2In3"}, "name": "Ni₂In₃ on Ga₂AsSb(001)", "semiconductor": "Ga2AsSb", "semiconductor_face": "(001)", "contact": "Ni2In3", "contact_structure": "relaxed from COD 1538148", "contact_space_group": "P-3m1", "spin": "none, so any magnetic order is left out", "terminating_element": null, "segregated_element": null, "method": "Periodic cells of alternating semiconductor and contact, each with two interfaces and its own orientation of the contact, which takes the strain. The learned potential PET-MAD chose each cell's endings and arrangement. Our DFT code then relaxed all but the semiconductor's middle in r²SCAN (PAW, 480 eV). A barrier joins r²SCAN's Fermi level to the bulk's HSE06 band edges through the electrostatic potential in that middle, with spin–orbit coupling in the valence edge. It and the interface energy are means of the cell's two interfaces. The interface energy is against the bulk semiconductor and the strained contact, whose strain energy is the learned potential's, at the chemical potentials given, which are in the middle of any range that is left free, and against the pure element for any added atoms. That with no reservoir has each cell at the potentials that favour it least, of those that the two crystals allow with the difference between the two mixed elements held as given. A relaxation has settled once its forces are under 0.12 eV/Å and the next step promises under 0.03 eV, or once they are under 0.35 eV/Å and two steps have gained under 0.03 eV.", "check_against_measurements": {"summary": "This method failed its comparison with measurements on such contacts. Against 47 published barriers of cleanly laid contacts on III–V crystals, nearly all pure metals and two on an antimony-covered face, it was 0.30 eV off (root mean square), and 0.19 eV too low on average. The difference between two contacts on one crystal was 0.22 eV off, which is worse than the 0.17 eV of predicting none, though the difference between two semiconductors under one metal did beat that. These compounds, the ordered alloys and interface energies are unchecked. So these values are this method's, and aren't known to be a real contact's.", "properties": {}}, "notes": ["arsenic's chemical potential is against its layers as r²SCAN relaxed them, which lie much further apart than in grey arsenic", "every interface is clean and at 0 K; the search lets the outer 3 to 4 Å of each crystal mix, which for a reactive metal can take up most or all of the contact, as that may be only 11 Å thick", "the search is short and can miss the lowest arrangement, and the barriers have no image lowering or band bending", "the k-mesh is shifted to leave out the zone's centre, so states at a band's very edge aren't sampled; a negative barrier means that the Fermi level lies in the band, and its size is rough", "VASP supplied the band edges' small steps from the k-mesh to the true extrema, and the spin–orbit shift", "the two mixed elements' chemical potentials differ as the energies of formation of GaAs and GaSb do, or as nearly as the contact allows", "Ga₂AsSb is an ordered crystal, which stands for the alloy with equal parts", "a parent compound's calculated gap is 0.2 to 0.4 eV too narrow, so this crystal's is probably narrower than the real alloy's"], "caution": "Some of these results are doubtful; see the notes after them.", "electron_barrier_eV": 0.05, "hole_barrier_eV": 0.36, "hse06_band_gap_eV": 0.41, "interface_energy_J_per_m2": 0.69, "interface_energy_with_no_reservoir_J_per_m2": 0.72, "values_are": "means over the cells", "cells_without_a_result": 0, "barrier_standard_error_eV": 0.1, "barrier_standard_error_is": "from the 0.14 eV by which such a contact's cells usually scatter", "chemical_potentials_against_the_elements_eV": {"Ga": -0.2, "As": -0.63, "Sb": -0.2, "Ni": -0.28, "In": -0.19}, "cells": [{"contact_face": "(01-11)", "contact_strains_percent": [1.5, 0.4], "area_angstrom2": 87.2, "formula": "As20Ga45In35Ni24Sb25", "electron_barrier_eV": 0.12, "hole_barrier_eV": 0.29, "interface_energy_J_per_m2": 0.77, "k_mesh": [4, 4, 1], "largest_force_eV_per_angstrom": 0.069, "relaxation_settled": true, "thickest_mixed_layer_angstrom": 0.4, "contact_atoms": 59, "contact_atoms_over_3.6_angstrom_from_the_semiconductors": 36, "structure_from_the_learned_potential": {"lattice_angstrom": [[4.176, 8.351, 0.0], [-8.351, 4.176, 0.0], [-1.486, -1.92, 39.27]], "species": ["Ni", "Ni", "Ni", "In", "In", "In", "Ni", "Ni", "Ni", "In", "In", "In", "In", "In", "In", "Ni", "Ni", "Ni", "Ga", "Ga", "Ga", "Ga", "Sb", "Sb", "Sb", "Sb", "Sb", "Ga", "Ga", "Ga", "Ga", "Ga", "As", "As", "As", "As", "As", "Ga", "Ga", "Ga", "Ga", "Ga", "Sb", "Sb", "Sb", "Sb", "Sb", "Ga", "Ga", "Ga", "Ga", "Ga", "As", "As", "As", "As", "As", "Ga", "Ga", "Ga", "Ga", "Ga", "Sb", "Sb", "Sb", "Sb", "Sb", "Ga", "Ga", "Ga", "Ga", "Ga", "As", "As", "As", "As", "As", "Ga", "Ga", "Ga", "Ga", "Ga", "Sb", "Sb", "Sb", "Sb", "Sb", "Ga", "Ga", "Ga", "Ga", "Ga", "As", "As", "As", "As", "As", "Ga", "Ga", "Ga", "Ga", "Ga", "Sb", "Sb", "Sb", "Sb", "Sb", "In", "In", "Ga", "Ni", "Ni", "Ni", "In", "In", "In", "In", "In", "In", "Ni", "Ni", "Ni", "In", "In", "In", "Ni", "Ni", "Ni", "In", "In", "In", "In", "In", "In", "Ni", "Ni", "Ni", "In", "In", "In", "Ni", "Ni", "Ni", "In", "In", "In", "In", "In", "In"], "cartesian_positions_angstrom": [[-1.483, 7.466, -15.677], [2.687, 8.894, -15.731], [-5.647, 6.102, -15.579], [0.13, 9.501, -15.14], [0.18, 2.486, -15.095], [-4.008, 8.087, -14.991], [-2.348, 3.077, -14.578], [-2.379, 10.172, -14.406], [1.801, 4.57, -14.356], [-0.772, 5.359, -14.196], [3.414, 6.911, -14.105], [-5.056, 4.078, -14.02], [-1.614, 8.051, -13.053], [-1.774, 1.006, -13.0], [-5.925, 6.639, -12.786], [-0.028, 10.43, -12.684], [-0.087, 3.303, -12.669], [-4.388, 9.164, -12.64], [-2.537, 3.875, -12.394], [1.643, 5.197, -12.083], [-2.267, 10.53, -12.002], [-2.136, 6.08, -11.38], [-0.511, 2.246, -10.399], [-4.294, 10.373, -10.358], [-3.627, 2.099, -10.271], [-4.466, 6.32, -10.249], [0.141, 6.226, -10.138], [-0.049, 0.06, -8.836], [-4.207, 4.182, -8.712], [-4.169, 8.372, -8.642], [0.118, 8.384, -8.637], [-0.04, 4.156, -8.564], [-6.313, 4.155, -7.379], [2.089, 4.148, -7.255], [2.153, 8.36, -7.257], [-2.142, 4.221, -7.251], [-2.043, 8.363, -7.326], [-2.096, 10.45, -5.934], [-6.263, 6.221, -5.918], [2.089, 6.249, -5.896], [-2.086, 2.117, -5.898], [-2.084, 6.298, -5.898], [-4.176, 2.088, -4.326], [-4.176, 6.264, -4.326], [-4.176, 10.439, -4.326], [0.0, 2.088, -4.326], [0.0, 6.264, -4.326], [-4.176, 4.176, -2.748], [-4.176, 8.351, -2.748], [0.0, 0.0, -2.748], [0.0, 4.176, -2.748], [0.0, 8.351, -2.748], [-6.264, 4.176, -1.374], [2.088, 4.176, -1.374], [2.088, 8.351, -1.374], [-2.088, 4.176, -1.374], [-2.088, 8.351, -1.374], [-2.088, 10.439, 0.0], [-6.264, 6.264, 0.0], [2.088, 6.264, 0.0], [-2.088, 2.088, 0.0], [-2.088, 6.264, 0.0], [-4.176, 2.088, 1.579], [-4.176, 6.264, 1.579], [-4.176, 10.439, 1.579], [0.0, 2.088, 1.579], [0.0, 6.264, 1.579], [-4.176, 4.176, 3.158], [-4.176, 8.351, 3.158], [0.0, 0.0, 3.158], [0.0, 4.176, 3.158], [0.0, 8.351, 3.158], [-6.264, 4.176, 4.531], [2.088, 4.176, 4.531], [2.088, 8.351, 4.531], [-2.088, 4.176, 4.531], [-2.088, 8.351, 4.531], [-2.085, 10.438, 5.9], [-6.265, 6.266, 5.903], [2.095, 6.268, 5.918], [-2.098, 2.085, 5.915], [-2.094, 6.264, 5.903], [0.001, 2.047, 7.49], [-0.01, 6.303, 7.49], [-4.18, 6.253, 7.491], [-4.153, 10.459, 7.5], [-0.017, 10.407, 7.506], [-0.018, 4.176, 8.983], [-4.092, 8.356, 9.043], [-4.272, 4.154, 9.055], [-8.338, 4.168, 9.138], [0.013, 8.351, 9.148], [-6.234, 8.411, 10.297], [-2.149, 4.092, 10.322], [-2.068, 8.359, 10.557], [2.118, 8.333, 10.554], [-6.287, 4.186, 10.578], [-2.018, 6.109, 11.7], [-6.218, 6.43, 11.728], [2.153, 6.18, 11.844], [-2.138, 2.122, 11.851], [-2.128, 10.456, 12.07], [-4.107, 6.539, 13.302], [0.019, 5.627, 13.317], [0.034, 2.666, 13.331], [-4.098, 2.208, 13.629], [-4.264, 10.22, 13.772], [-1.256, 7.574, 14.952], [2.963, 8.558, 14.986], [-5.656, 5.986, 15.298], [-3.849, 8.097, 15.376], [0.374, 2.272, 15.716], [0.498, 9.333, 15.722], [1.872, 4.643, 15.909], [-2.192, 3.312, 15.952], [-2.109, 10.328, 16.038], [-3.108, 5.947, 16.976], [1.071, 7.268, 17.132], [-7.255, 4.484, 17.186], [-1.5, 1.184, 17.444], [-1.529, 8.162, 17.456], [-5.672, 6.794, 17.49], [-4.054, 8.823, 17.999], [0.114, 3.226, 18.107], [0.166, 10.162, 18.144], [-2.378, 10.795, 18.686], [-2.414, 3.865, 18.661], [1.783, 5.219, 18.624], [3.322, 7.508, 19.061], [-4.973, 4.761, 19.059], [-0.895, 6.106, 19.028], [-1.686, 1.825, 20.178], [-5.893, 7.389, 20.173], [-1.76, 8.75, 20.161], [-4.353, 2.709, 20.55], [-0.162, 4.091, 20.558], [-4.322, 9.652, 20.529], [-2.685, 11.689, 21.146], [-2.688, 4.681, 21.15], [1.492, 6.095, 21.093], [3.155, 8.099, 21.714], [-5.21, 5.332, 21.77], [-1.036, 6.695, 21.691], [0.523, 8.984, 22.036], [0.551, 2.035, 22.144], [-3.676, 7.578, 22.106], [-4.565, 3.259, 23.236], [-0.316, 4.692, 23.225], [-4.506, 10.232, 23.19]]}, "structure_relaxed_in_r2scan": {"lattice_angstrom": [[4.176, 8.351, 0.0], [-8.351, 4.176, 0.0], [-1.488, -1.95, 39.276]], "species": ["Ni", "Ni", "Ni", "In", "In", "In", "Ni", "Ni", "Ni", "In", "In", "In", "In", "In", "In", "Ni", "Ni", "Ni", "Ga", "Ga", "Ga", "Ga", "Sb", "Sb", "Sb", "Sb", "Sb", "Ga", "Ga", "Ga", "Ga", "Ga", "As", "As", "As", "As", "As", "Ga", "Ga", "Ga", "Ga", "Ga", "Sb", "Sb", "Sb", "Sb", "Sb", "Ga", "Ga", "Ga", "Ga", "Ga", "As", "As", "As", "As", "As", "Ga", "Ga", "Ga", "Ga", "Ga", "Sb", "Sb", "Sb", "Sb", "Sb", "Ga", "Ga", "Ga", "Ga", "Ga", "As", "As", "As", "As", "As", "Ga", "Ga", "Ga", "Ga", "Ga", "Sb", "Sb", "Sb", "Sb", "Sb", "Ga", "Ga", "Ga", "Ga", "Ga", "As", "As", "As", "As", "As", "Ga", "Ga", "Ga", "Ga", "Ga", "Sb", "Sb", "Sb", "Sb", "Sb", "In", "In", "Ga", "Ni", "Ni", "Ni", "In", "In", "In", "In", "In", "In", "Ni", "Ni", "Ni", "In", "In", "In", "Ni", "Ni", "Ni", "In", "In", "In", "In", "In", "In", "Ni", "Ni", "Ni", "In", "In", "In", "Ni", "Ni", "Ni", "In", "In", "In", "In", "In", "In"], "cartesian_positions_angstrom": [[-1.482, 7.486, -15.695], [2.676, 8.899, -15.762], [-5.645, 6.13, -15.536], [0.128, 9.507, -15.142], [0.169, 2.47, -15.082], [-4.0, 8.118, -14.989], [-2.348, 3.072, -14.598], [-2.379, 10.176, -14.412], [1.775, 4.553, -14.352], [-0.78, 5.358, -14.205], [3.417, 6.93, -14.117], [-5.023, 4.083, -14.015], [-1.593, 8.062, -13.055], [-1.792, 0.989, -13.001], [-5.9, 6.666, -12.786], [-0.033, 10.426, -12.687], [-0.114, 3.273, -12.659], [-4.413, 9.177, -12.641], [-2.534, 3.864, -12.394], [1.633, 5.196, -12.079], [-2.285, 10.557, -12.035], [-2.143, 6.094, -11.395], [-0.557, 2.238, -10.365], [-4.249, 10.364, -10.342], [-3.61, 2.088, -10.258], [-4.471, 6.309, -10.239], [0.132, 6.211, -10.127], [-0.059, 0.053, -8.829], [-4.212, 4.172, -8.704], [-4.164, 8.367, -8.632], [0.124, 8.371, -8.636], [-0.03, 4.152, -8.55], [-6.32, 4.146, -7.366], [2.098, 4.139, -7.238], [2.154, 8.354, -7.248], [-2.14, 4.221, -7.245], [-2.037, 8.355, -7.319], [-2.098, 10.442, -5.932], [-6.262, 6.211, -5.914], [2.089, 6.242, -5.894], [-2.086, 2.114, -5.898], [-2.082, 6.3, -5.896], [-4.176, 2.088, -4.326], [-4.176, 6.264, -4.326], [-4.176, 10.439, -4.326], [0.0, 2.088, -4.326], [0.0, 6.264, -4.326], [-4.176, 4.176, -2.748], [-4.176, 8.351, -2.748], [0.0, 0.0, -2.748], [0.0, 4.176, -2.748], [0.0, 8.351, -2.748], [-6.264, 4.176, -1.374], [2.088, 4.176, -1.374], [2.088, 8.351, -1.374], [-2.088, 4.176, -1.374], [-2.088, 8.351, -1.374], [-2.088, 10.439, 0.0], [-6.264, 6.264, 0.0], [2.088, 6.264, 0.0], [-2.088, 2.088, 0.0], [-2.088, 6.264, 0.0], [-4.176, 2.088, 1.579], [-4.176, 6.264, 1.579], [-4.176, 10.439, 1.579], [0.0, 2.088, 1.579], [0.0, 6.264, 1.579], [-4.176, 4.176, 3.158], [-4.176, 8.351, 3.158], [0.0, 0.0, 3.158], [0.0, 4.176, 3.158], [0.0, 8.351, 3.158], [-6.264, 4.176, 4.531], [2.088, 4.176, 4.531], [2.088, 8.351, 4.531], [-2.088, 4.176, 4.531], [-2.088, 8.351, 4.531], [-2.081, 10.436, 5.9], [-6.256, 6.265, 5.906], [2.099, 6.267, 5.92], [-2.092, 2.084, 5.918], [-2.09, 6.263, 5.904], [0.01, 2.047, 7.485], [-0.005, 6.305, 7.484], [-4.171, 6.256, 7.492], [-4.146, 10.46, 7.494], [-0.012, 10.402, 7.502], [-0.003, 4.178, 8.979], [-4.072, 8.361, 9.051], [-4.265, 4.149, 9.052], [-8.33, 4.168, 9.131], [0.016, 8.346, 9.154], [-6.22, 8.416, 10.286], [-2.126, 4.085, 10.305], [-2.055, 8.37, 10.569], [2.13, 8.32, 10.537], [-6.276, 4.186, 10.558], [-1.991, 6.102, 11.692], [-6.187, 6.426, 11.714], [2.154, 6.172, 11.857], [-2.104, 2.108, 11.834], [-2.116, 10.488, 12.099], [-4.095, 6.43, 13.327], [0.037, 5.626, 13.356], [0.062, 2.665, 13.304], [-4.047, 2.303, 13.622], [-4.258, 10.264, 13.8], [-1.301, 7.625, 14.91], [2.922, 8.587, 14.962], [-5.715, 5.948, 15.284], [-3.906, 8.12, 15.316], [0.345, 2.283, 15.716], [0.464, 9.354, 15.69], [1.843, 4.652, 15.896], [-2.175, 3.364, 15.936], [-2.12, 10.37, 16.024], [-3.12, 5.98, 16.986], [1.054, 7.288, 17.126], [-7.278, 4.498, 17.183], [-1.509, 1.203, 17.446], [-1.523, 8.183, 17.449], [-5.685, 6.805, 17.479], [-4.056, 8.827, 17.972], [0.105, 3.229, 18.098], [0.161, 10.19, 18.118], [-2.389, 10.795, 18.683], [-2.418, 3.853, 18.675], [1.778, 5.22, 18.61], [3.305, 7.51, 19.049], [-4.992, 4.758, 19.049], [-0.897, 6.108, 19.009], [-1.7, 1.815, 20.185], [-5.895, 7.387, 20.17], [-1.76, 8.748, 20.143], [-4.372, 2.702, 20.544], [-0.183, 4.077, 20.542], [-4.322, 9.653, 20.513], [-2.694, 11.68, 21.158], [-2.702, 4.671, 21.147], [1.49, 6.07, 21.086], [3.14, 8.08, 21.721], [-5.221, 5.326, 21.782], [-1.038, 6.675, 21.691], [0.511, 8.976, 22.033], [0.536, 2.011, 22.149], [-3.667, 7.58, 22.099], [-4.568, 3.243, 23.241], [-0.311, 4.672, 23.231], [-4.494, 10.218, 23.199]]}}, {"contact_face": "(01-11)", "contact_strains_percent": [-3.7, -4.8], "area_angstrom2": 104.6, "formula": "As24Ga53In51Ni35Sb30", "electron_barrier_eV": -0.02, "hole_barrier_eV": 0.43, "interface_energy_J_per_m2": 0.61, "k_mesh": [4, 2, 1], "largest_force_eV_per_angstrom": 0.113, "relaxation_settled": true, "thickest_mixed_layer_angstrom": 0.5, "contact_atoms": 86, "contact_atoms_over_3.6_angstrom_from_the_semiconductors": 59, "structure_from_the_learned_potential": {"lattice_angstrom": [[8.351, 0.0, 0.0], [0.0, 12.527, 0.0], [2.086, -0.215, 40.782]], "species": ["In", "In", "In", "In", "In", "In", "In", "In", "Ni", "Ni", "Ni", "Ni", "In", "In", "In", "In", "Ni", "Ni", "Ga", "Ni", "Ni", "In", "In", "In", "Ga", "Ga", "Ga", "Ga", "Sb", "Sb", "Sb", "Sb", "Sb", "Sb", "Ga", "Ga", "Ga", "Ga", "Ga", "Ga", "As", "As", "As", "As", "As", "As", "Ga", "Ga", "Ga", "Ga", "Ga", "Ga", "Sb", "Sb", "Sb", "Sb", "Sb", "Sb", "Ga", "Ga", "Ga", "Ga", "Ga", "Ga", "As", "As", "As", "As", "As", "As", "Ga", "Ga", "Ga", "Ga", "Ga", "Ga", "Sb", "Sb", "Sb", "Sb", "Sb", "Sb", "Ga", "Ga", "Ga", "Ga", "Ga", "Ga", "As", "As", "As", "As", "As", "As", "Ga", "Ga", "Ga", "Ga", "Ga", "Ga", "Sb", "Sb", "Sb", "Sb", "Sb", "Sb", "Ga", "Ga", "Ga", "Ga", "Ga", "Ga", "As", "As", "As", "As", "As", "As", "Ga", "Ga", "Ga", "Ga", "Ga", "Ga", "Sb", "Sb", "Sb", "Sb", "Sb", "Sb", "In", "In", "Ni", "Ni", "Ni", "In", "In", "In", "In", "Ni", "Ni", "In", "In", "Ni", "Ni", "In", "In", "In", "In", "Ni", "Ni", "Ni", "Ni", "In", "In", "In", "In", "In", "In", "In", "In", "Ni", "Ni", "Ni", "Ni", "In", "In", "In", "In", "Ni", "Ni", "Ni", "Ni", "In", "In", "In", "In", "In", "In", "In", "In", "Ni", "Ni", "Ni", "Ni", "In", "In", "In", "In", "Ni", "Ni", "Ni", "Ni"], "cartesian_positions_angstrom": [[2.084, 0.28, -16.114], [6.259, 0.306, -16.11], [8.351, 6.457, -15.993], [4.168, 6.457, -15.993], [6.259, 10.179, -15.03], [2.083, 10.166, -15.006], [4.118, 3.894, -14.772], [0.05, 3.894, -14.771], [0.016, 8.534, -14.587], [4.155, 8.534, -14.587], [2.086, 2.281, -14.375], [6.261, 2.358, -14.331], [4.18, 0.931, -13.956], [8.343, 0.931, -13.956], [6.261, 7.401, -13.696], [2.086, 7.355, -13.598], [6.262, 12.213, -13.397], [2.086, 12.21, -13.384], [6.26, 4.483, -13.074], [8.268, 5.924, -13.062], [4.256, 5.923, -13.063], [8.335, 10.508, -12.974], [4.179, 10.508, -12.974], [2.084, 4.466, -12.619], [6.262, 1.758, -11.93], [2.086, 1.674, -11.894], [2.08, 11.539, -11.197], [6.256, 11.601, -11.195], [7.764, 6.204, -10.57], [4.765, 6.202, -10.57], [8.342, 2.1, -10.272], [4.186, 2.101, -10.272], [8.336, 10.444, -9.98], [4.181, 10.445, -9.98], [8.289, 4.27, -8.772], [4.238, 4.271, -8.771], [4.23, 8.118, -8.726], [8.303, 8.118, -8.726], [4.183, 0.138, -8.53], [8.35, 0.137, -8.53], [6.266, 0.031, -7.191], [6.264, 4.168, -7.296], [6.267, 8.307, -7.276], [2.091, 12.571, -7.204], [2.088, 4.238, -7.416], [2.09, 8.264, -7.376], [6.263, 10.425, -5.897], [6.263, 2.123, -5.876], [6.263, 6.233, -5.893], [2.088, 10.405, -5.934], [2.088, 2.171, -5.919], [2.088, 6.24, -5.923], [0.0, 10.439, -4.326], [8.351, 2.088, -4.326], [0.0, 6.264, -4.326], [4.176, 10.439, -4.326], [4.176, 2.088, -4.326], [4.176, 6.264, -4.326], [0.0, 0.0, -2.748], [8.351, 4.176, -2.748], [8.351, 8.351, -2.748], [4.176, 12.527, -2.748], [4.176, 4.176, -2.748], [4.176, 8.351, -2.748], [6.264, 0.0, -1.374], [6.264, 4.176, -1.374], [6.264, 8.351, -1.374], [2.088, 12.527, -1.374], [2.088, 4.176, -1.374], [2.088, 8.351, -1.374], [6.264, 10.439, 0.0], [6.264, 2.088, 0.0], [6.264, 6.264, 0.0], [2.088, 10.439, 0.0], [2.088, 2.088, 0.0], [2.088, 6.264, 0.0], [0.0, 10.439, 1.579], [8.351, 2.088, 1.579], [0.0, 6.264, 1.579], [4.176, 10.439, 1.579], [4.176, 2.088, 1.579], [4.176, 6.264, 1.579], [0.0, 0.0, 3.158], [8.351, 4.176, 3.158], [8.351, 8.351, 3.158], [4.176, 12.527, 3.158], [4.176, 4.176, 3.158], [4.176, 8.351, 3.158], [6.264, 0.0, 4.531], [6.264, 4.176, 4.531], [6.264, 8.351, 4.531], [2.088, 12.527, 4.531], [2.088, 4.176, 4.531], [2.088, 8.351, 4.531], [6.262, 10.45, 5.909], [6.262, 2.087, 5.892], [6.262, 6.255, 5.914], [2.087, 10.45, 5.909], [2.086, 2.088, 5.892], [2.086, 6.255, 5.914], [-0.001, 2.093, 7.463], [4.175, 2.092, 7.466], [4.174, 6.211, 7.506], [-0.002, 6.218, 7.508], [-0.001, 10.47, 7.505], [4.174, 10.475, 7.507], [4.176, 8.341, 9.003], [-0.0, 8.344, 9.017], [0.003, 0.056, 9.085], [-0.002, 4.12, 9.107], [4.179, 0.059, 9.097], [4.175, 4.115, 9.116], [6.254, 8.337, 10.381], [2.097, 8.336, 10.381], [6.266, 4.038, 10.502], [2.082, 4.035, 10.5], [2.083, 0.087, 10.502], [6.273, 0.088, 10.501], [2.064, 6.205, 11.681], [6.287, 6.208, 11.684], [6.286, 10.465, 11.687], [2.066, 10.463, 11.687], [2.045, 2.033, 12.153], [6.301, 2.034, 12.152], [4.176, 10.507, 13.285], [-0.001, 10.362, 13.307], [4.173, 6.059, 13.341], [0.0, 6.246, 13.357], [4.172, 3.098, 13.706], [-0.004, 3.282, 13.769], [5.865, 8.189, 14.462], [2.481, 8.18, 14.468], [6.278, 2.075, 14.615], [2.065, 2.077, 14.615], [-0.002, 8.302, 14.785], [8.346, 0.298, 14.895], [4.175, 0.278, 15.002], [6.239, 4.22, 16.153], [2.1, 4.22, 16.154], [4.172, 2.52, 16.285], [-0.004, 2.518, 16.278], [4.171, 10.106, 16.414], [-0.004, 10.195, 16.428], [2.052, 8.574, 16.877], [6.294, 8.574, 16.876], [-0.003, 7.059, 17.056], [4.173, 7.164, 17.168], [2.071, 1.163, 17.17], [6.273, 1.166, 17.173], [4.173, 12.33, 17.837], [-0.003, 12.325, 17.871], [6.251, 5.967, 18.005], [2.094, 5.966, 18.005], [2.089, 10.719, 18.337], [4.17, 4.334, 18.319], [6.252, 10.719, 18.336], [-0.007, 4.327, 18.304], [2.067, 8.069, 19.461], [4.17, 1.795, 19.482], [6.272, 8.069, 19.46], [-0.004, 1.8, 19.49], [4.172, 6.444, 19.836], [6.262, 0.264, 19.791], [-0.004, 6.448, 19.797], [2.082, 0.264, 19.791], [6.265, 5.129, 20.513], [-0.004, 11.43, 20.475], [2.079, 5.128, 20.513], [4.172, 11.435, 20.466], [2.086, 10.087, 21.134], [4.173, 3.795, 21.176], [6.259, 10.087, 21.134], [-0.003, 3.794, 21.186], [4.17, 8.474, 21.474], [6.26, 2.212, 21.556], [-0.006, 8.47, 21.485], [2.08, 2.212, 21.557], [4.171, 5.889, 22.675], [6.262, 12.142, 22.668], [-0.005, 5.885, 22.682], [2.081, 12.142, 22.668], [6.261, 4.289, 23.054], [-0.003, 10.551, 23.004], [2.083, 4.289, 23.055], [4.172, 10.556, 22.992], [-0.004, 3.036, 23.821], [2.091, 9.167, 23.64], [4.172, 3.014, 23.78], [6.253, 9.168, 23.64], [4.173, 7.845, 24.357], [6.258, 1.67, 24.323], [-0.003, 7.857, 24.328], [2.086, 1.671, 24.323]]}, "structure_relaxed_in_r2scan": {"lattice_angstrom": [[8.351, 0.0, 0.0], [0.0, 12.527, 0.0], [2.085, -0.197, 40.779]], "species": ["In", "In", "In", "In", "In", "In", "In", "In", "Ni", "Ni", "Ni", "Ni", "In", "In", "In", "In", "Ni", "Ni", "Ga", "Ni", "Ni", "In", "In", "In", "Ga", "Ga", "Ga", "Ga", "Sb", "Sb", "Sb", "Sb", "Sb", "Sb", "Ga", "Ga", "Ga", "Ga", "Ga", "Ga", "As", "As", "As", "As", "As", "As", "Ga", "Ga", "Ga", "Ga", "Ga", "Ga", "Sb", "Sb", "Sb", "Sb", "Sb", "Sb", "Ga", "Ga", "Ga", "Ga", "Ga", "Ga", "As", "As", "As", "As", "As", "As", "Ga", "Ga", "Ga", "Ga", "Ga", "Ga", "Sb", "Sb", "Sb", "Sb", "Sb", "Sb", "Ga", "Ga", "Ga", "Ga", "Ga", "Ga", "As", "As", "As", "As", "As", "As", "Ga", "Ga", "Ga", "Ga", "Ga", "Ga", "Sb", "Sb", "Sb", "Sb", "Sb", "Sb", "Ga", "Ga", "Ga", "Ga", "Ga", "Ga", "As", "As", "As", "As", "As", "As", "Ga", "Ga", "Ga", "Ga", "Ga", "Ga", "Sb", "Sb", "Sb", "Sb", "Sb", "Sb", "In", "In", "Ni", "Ni", "Ni", "In", "In", "In", "In", "Ni", "Ni", "In", "In", "Ni", "Ni", "In", "In", "In", "In", "Ni", "Ni", "Ni", "Ni", "In", "In", "In", "In", "In", "In", "In", "In", "Ni", "Ni", "Ni", "Ni", "In", "In", "In", "In", "Ni", "Ni", "Ni", "Ni", "In", "In", "In", "In", "In", "In", "In", "In", "Ni", "Ni", "Ni", "Ni", "In", "In", "In", "In", "Ni", "Ni", "Ni", "Ni"], "cartesian_positions_angstrom": [[2.086, 0.291, -16.107], [6.261, 0.309, -16.109], [8.354, 6.456, -15.984], [4.168, 6.456, -15.984], [6.261, 10.18, -15.05], [2.085, 10.17, -15.029], [4.117, 3.897, -14.756], [0.054, 3.897, -14.756], [0.016, 8.561, -14.603], [4.155, 8.561, -14.604], [2.085, 2.295, -14.345], [6.261, 2.368, -14.327], [4.179, 0.929, -13.976], [8.343, 0.929, -13.976], [6.261, 7.406, -13.716], [2.086, 7.363, -13.624], [6.261, 12.231, -13.376], [2.085, 12.224, -13.366], [6.261, 4.525, -13.114], [8.267, 5.93, -13.058], [4.256, 5.93, -13.057], [8.336, 10.533, -13.013], [4.186, 10.533, -13.013], [2.085, 4.506, -12.648], [6.262, 1.769, -11.946], [2.086, 1.697, -11.913], [2.085, 11.501, -11.217], [6.261, 11.569, -11.209], [7.763, 6.215, -10.564], [4.762, 6.214, -10.564], [8.342, 2.113, -10.286], [4.183, 2.113, -10.286], [8.34, 10.432, -9.967], [4.182, 10.431, -9.967], [8.29, 4.283, -8.778], [4.236, 4.283, -8.778], [4.224, 8.097, -8.706], [8.304, 8.097, -8.706], [4.175, 0.151, -8.533], [8.352, 0.151, -8.533], [6.263, 0.028, -7.194], [6.263, 4.17, -7.299], [6.264, 8.297, -7.266], [2.088, 12.57, -7.195], [2.087, 4.239, -7.41], [2.088, 8.261, -7.358], [6.264, 10.416, -5.902], [6.263, 2.127, -5.881], [6.264, 6.224, -5.894], [2.088, 10.394, -5.936], [2.088, 2.182, -5.922], [2.088, 6.234, -5.92], [0.0, 10.439, -4.326], [8.351, 2.088, -4.326], [0.0, 6.264, -4.326], [4.176, 10.439, -4.326], [4.176, 2.088, -4.326], [4.176, 6.264, -4.326], [0.0, 0.0, -2.748], [8.351, 4.176, -2.748], [8.351, 8.351, -2.748], [4.176, 12.527, -2.748], [4.176, 4.176, -2.748], [4.176, 8.351, -2.748], [6.264, 0.0, -1.374], [6.264, 4.176, -1.374], [6.264, 8.351, -1.374], [2.088, 12.527, -1.374], [2.088, 4.176, -1.374], [2.088, 8.351, -1.374], [6.264, 10.439, 0.0], [6.264, 2.088, 0.0], [6.264, 6.264, 0.0], [2.088, 10.439, 0.0], [2.088, 2.088, 0.0], [2.088, 6.264, 0.0], [0.0, 10.439, 1.579], [8.351, 2.088, 1.579], [0.0, 6.264, 1.579], [4.176, 10.439, 1.579], [4.176, 2.088, 1.579], [4.176, 6.264, 1.579], [0.0, 0.0, 3.158], [8.351, 4.176, 3.158], [8.351, 8.351, 3.158], [4.176, 12.527, 3.158], [4.176, 4.176, 3.158], [4.176, 8.351, 3.158], [6.264, 0.0, 4.531], [6.264, 4.176, 4.531], [6.264, 8.351, 4.531], [2.088, 12.527, 4.531], [2.088, 4.176, 4.531], [2.088, 8.351, 4.531], [6.262, 10.448, 5.916], [6.262, 2.087, 5.894], [6.262, 6.252, 5.924], [2.087, 10.448, 5.916], [2.087, 2.087, 5.894], [2.086, 6.252, 5.924], [-0.001, 2.095, 7.459], [4.174, 2.09, 7.459], [4.174, 6.209, 7.513], [-0.002, 6.213, 7.516], [-0.002, 10.465, 7.501], [4.174, 10.472, 7.504], [4.174, 8.344, 9.01], [-0.002, 8.344, 9.023], [-0.001, 0.053, 9.077], [-0.002, 4.108, 9.125], [4.175, 0.056, 9.091], [4.173, 4.102, 9.122], [6.254, 8.339, 10.383], [2.093, 8.338, 10.384], [6.258, 4.015, 10.511], [2.088, 4.014, 10.511], [2.078, 0.097, 10.474], [6.271, 0.098, 10.475], [2.06, 6.197, 11.684], [6.285, 6.198, 11.684], [6.301, 10.476, 11.676], [2.046, 10.476, 11.677], [2.052, 2.013, 12.188], [6.291, 2.015, 12.188], [4.173, 10.529, 13.276], [-0.003, 10.401, 13.317], [4.173, 6.11, 13.359], [-0.003, 6.258, 13.344], [4.171, 3.196, 13.831], [-0.004, 3.333, 13.857], [5.87, 8.263, 14.465], [2.474, 8.262, 14.465], [6.274, 2.032, 14.585], [2.067, 2.03, 14.585], [-0.004, 8.314, 14.75], [8.346, 0.302, 14.901], [4.17, 0.293, 14.993], [6.245, 4.188, 16.156], [2.094, 4.187, 16.157], [4.17, 2.509, 16.35], [-0.005, 2.501, 16.323], [4.17, 10.085, 16.444], [-0.006, 10.147, 16.465], [2.063, 8.556, 16.9], [6.278, 8.556, 16.9], [-0.006, 7.066, 17.043], [4.17, 7.143, 17.157], [2.072, 1.132, 17.17], [6.269, 1.133, 17.17], [4.17, 12.301, 17.839], [-0.006, 12.302, 17.873], [6.254, 5.954, 17.997], [2.086, 5.954, 17.997], [2.087, 10.707, 18.352], [4.17, 4.343, 18.31], [6.253, 10.707, 18.352], [-0.006, 4.335, 18.291], [2.065, 8.057, 19.469], [4.17, 1.803, 19.454], [6.275, 8.057, 19.469], [-0.006, 1.805, 19.467], [4.17, 6.447, 19.818], [6.259, 0.257, 19.801], [-0.006, 6.453, 19.768], [2.082, 0.257, 19.801], [6.265, 5.138, 20.504], [-0.006, 11.436, 20.479], [2.075, 5.138, 20.504], [4.17, 11.44, 20.467], [2.083, 10.098, 21.139], [4.17, 3.797, 21.167], [6.257, 10.098, 21.139], [-0.006, 3.792, 21.177], [4.17, 8.484, 21.472], [6.257, 2.224, 21.542], [-0.006, 8.478, 21.484], [2.083, 2.224, 21.542], [4.17, 5.899, 22.668], [6.258, 12.16, 22.672], [-0.006, 5.895, 22.672], [2.082, 12.16, 22.672], [6.259, 4.307, 23.031], [-0.006, 10.57, 23.0], [2.081, 4.307, 23.031], [4.17, 10.572, 22.994], [-0.006, 3.05, 23.812], [2.087, 9.178, 23.635], [4.17, 3.026, 23.775], [6.253, 9.178, 23.635], [4.17, 7.856, 24.339], [6.26, 1.703, 24.335], [-0.006, 7.863, 24.32], [2.08, 1.703, 24.335]]}}], "notes_on_the_results": {"notes": ["at electron barriers under 0.19 eV the Fermi level is inside r²SCAN's own conduction band, whose electrons may hold the barrier up", "along (001) this ordered alloy is a stack of pure planes, and the search tried only three of each face's four endings, so which parent compound's layer meets the contact, and a surplus of up to a plane, may come from that limit or from only a slight preference"]}, "run_times": ["structure search with the learned potential PET-MAD, 5 runs (149 to 197 atoms): 664 to 1,199 s each on 16 vCPUs (AMD EPYC).", "r²SCAN relaxation in our DFT code (149 atoms): 294 s on 16 vCPUs (AMD EPYC).", "r²SCAN single point in our DFT code (149 atoms): 1,356 s on 60 vCPUs (Intel Xeon).", "r²SCAN relaxation in our DFT code (193 atoms): 246 s on 60 vCPUs (AMD EPYC).", "r²SCAN single point in our DFT code (193 atoms): 211 s on 60 vCPUs (AMD EPYC)."]}